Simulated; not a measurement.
{"formula": "TiS3", "space_group": "P2_1/m", "property": "an insulator's quasiparticle gap, as photoemission measures it", "method": {"name": "G₀W₀, starting from the crystal as relaxed in r²SCAN+rVV10", "program": "dft", "settings": {"start": "HSE06"}, "as_run": ["G₀W₀ from HSE06, by the DFT code, on the structure that r²SCAN+rVV10 relaxed in the DFT code, with the screening's full dependence on frequency and without spin–orbit coupling or phonons."], "by_quantity": ["band gap, least direct gap: G₀W₀ from HSE06"], "in_general": "One step of many-body perturbation theory corrects a starting functional's band edges for screened exchange and correlation. Excitons, phonons and spin–orbit coupling, which usually lower absorption edges, are left out. Started from r²SCAN it averaged 0.1 eV above 24 simple solids' measured gaps, and started from HSE06 0.3, scattering by 0.2. From r²SCAN, shallow filled d levels left gaps too narrow, by 1.4 eV in CuCl and 0.5 in ZnO, probably partly because our basis is incomplete. The DFT code calculates the quasiparticle levels. Our own scripts extrapolate them in plane waves and k-points, interpolate the corrections onto the crystal's denser bands, and for heavy atoms may estimate spin–orbit coupling from its effect in r²SCAN."}, "notes": ["G₀W₀ from HSE06, by the DFT code, on the structure that r²SCAN+rVV10 relaxed in the DFT code, with the screening's full dependence on frequency and without spin–orbit coupling or phonons."], "values": {"band_gap_by_G₀W₀_from_HSE06_in_eV": 1.28, "least_direct_gap_by_G₀W₀_from_HSE06_in_eV": 1.29, "excess_of_the_least_direct_gap_over_the_band_gap_by_G₀W₀_from_HSE06_in_eV": 0.01}, "structure": {"cell": {"a": 4.996, "b": 3.402, "c": 8.818, "beta": 97.44}, "sites": [["Ti", "2e", 0.2155, 0.25, 0.3476], ["S", "2e", 0.0293, 0.25, 0.822], ["S", "2e", 0.6227, 0.25, 0.8254], ["S", "2e", 0.7381, 0.25, 0.4498]], "relaxed_in": "r²SCAN+rVV10", "starting_structure": "a measured one from the Crystallography Open Database"}, "notes_on_the_results": {"notes": ["Band gap by G₀W₀: 1.28 eV, indirect, from Γ to the zone-boundary point k = (0, 0, 0.5). The least direct gap is 1.29 eV, at the zone-boundary point k = (0, 0, 0.5). Other k-points, in another valley or along a flat band, lie so near an edge in energy that whether the gap is direct is too close to tell. Taken at face value, the valence band is 0.01 eV lower at the zone-boundary point k = (0, 0, 0.5) than at Γ. Here k is in the reciprocal axes of the conventional cell.", "In HSE06, G₀W₀'s two edge states lie 1.08 eV apart. With bare exact exchange in place of HSE06's exchange and correlation they would lie 7.8 eV apart, so screening takes back 6.5 eV. The quasiparticles' weights Z are 0.77 at the top and 0.75 at the bottom.", "Convergence: 112 k-points, with the screening and the empty bands cut off at 100 eV, give an unconverged 1.21 eV. Extrapolating the mesh, from 48 and 112 points, changes that by −0.01 eV. Extrapolating the basis, by runs with harder PAW files and cutoffs of up to 260 eV on a coarser mesh, and by a remainder that is fitted to higher cutoffs in small cells, changes it by +0.07 eV. The numerical error is about ±0.05 eV, mostly from the basis."], "on_the_method": {"caveats": ["The numerical error is about ±0.05 eV, mostly from the basis."], "uncertainty_of_the_calculation": {"band gap": "0.05 eV"}}}, "run_times": {"this_calculation": ["G₀W₀@HSE06 quasiparticle energies with their ground state, 4 runs (8 atoms): from 65 s (4 k-points, 393 bands, 105 eV screening cutoff) to 5.7 min (48 k-points, 368 bands, 100 eV screening cutoff) on 16 vCPUs, summing to 12 min.", "G₀W₀@HSE06 quasiparticle energies with their ground state (8 atoms, 112 k-points, 368 bands, 100 eV screening cutoff): 25 min on 60 vCPUs (AMD EPYC).", "G₀W₀@HSE06 quasiparticle energies with their ground state (8 atoms, 4 k-points, 368 bands, 100 eV screening cutoff): 2.2 min on 4 vCPUs (Intel Xeon).", "r²SCAN+rVV10 single point with band energies (8 atoms, 150 k-points, bands at 51 k-points): 14 s on 4 vCPUs (Intel Xeon).", "Together these used 28 vCPU-hours."]}}